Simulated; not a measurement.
{"formula": "GaGeO3", "space_group": "P-31m", "property": "dielectric response", "method": {"name": "r²SCAN perturbation theory, at 0 K", "program": "dft", "known_error": "In our tests against measurements, in r²SCAN, electronic permittivities of main-group and closed-shell compounds were typically 4% too high (65 crystals), and static ones under 20 were 4% off (85, mostly measured at room temperature)."}, "notes": ["The indices and the reflectance, at normal incidence, hold well below the gap and above the vibrations, and the polarisability is by Clausius and Mossotti's relation. A single permittivity is a mean over directions, and the single index and the reflectance follow from the mean electronic permittivity. The principal indices are listed lowest first, and the birefringence is their spread.", "Tensors have x along a and y in the plane of a and b, and a Born tensor is that of the atom at its site's listed position, with a row for each direction of the field.", "The listed frequencies are harmonic, at Γ and transverse, with each degenerate set given once. Stability away from Γ wasn't calculated.", "The remaining notes are on the crystal's structure and ground state.", "The gap in r²SCAN is typically 20 to 30% too narrow, by our tests."], "values": {"static_permittivity": 9.1, "electronic_permittivity": 3.71, "ionic_permittivity": 5.4, "refractive_index": 1.93, "principal_refractive_indices": [1.9, 1.9, 1.977], "birefringence": 0.077, "reflectance_below_the_gap": 0.1, "electronic_polarisability_Å3_per_formula_unit": 7.04, "static_permittivity_tensor": [[8.18, 0, 0], [0, 8.18, 0], [0, 0, 11.0]], "electronic_permittivity_tensor": [[3.61, 0, 0], [0, 3.61, 0], [0, 0, 3.91]], "born_charges_e": [{"site": "Ga", "mean": 3.34, "tensor": [[3.58, 0, 0], [0, 3.58, 0], [0, 0, 2.86]]}, {"site": "Ge", "mean": 2.93, "tensor": [[2.84, 0, 0], [0, 2.84, 0], [0, 0, 3.11]]}, {"site": "O", "mean": -2.09, "tensor": [[-2.55, 0, 0.87], [0, -1.73, 0], [0.91, 0, -1.99]]}], "infrared_active_frequencies_cm-1": [208, 266, 320, 375, 492, 639, 661], "permittivity_that_each_adds": [1.37, 0.8, 0.51, 0.63, 0.91, 0.82, 0.36], "other_optical_frequencies_cm-1": [144, 183, 247, 341, 353, 458, 460, 482, 548, 722, 797], "highest_polar_longitudinal_frequency_cm-1": 785}, "structure": {"cell": {"a": 4.956, "c": 5.845}, "sites": [["Ga", "2c", "1/3", "2/3", 0], ["Ge", "2e", 0, 0, 0.2933], ["O", "6k", 0.3378, 0, 0.1868]], "relaxed_in": "r²SCAN", "starting_structure": "a calculated one from the Alexandria database"}, "ground_state": {"method": "r²SCAN", "program": "dft", "energy_above_hull_meV_per_atom": 44, "magnetic_order": "none"}, "notes_on_the_results": {"notes": ["Of the 5.40 that the ions add to the mean permittivity, 1.37 comes from the vibration at 208 cm⁻¹ (kinetic energy 55% Ge, 33% O and 12% Ga), 0.91 from that at 492 cm⁻¹ (91% O) and 0.82 from that at 639 cm⁻¹ (86% O and 14% Ge). The polar vibrations' mean frequency, weighted by what each adds and taken over inverse squares, is 302 cm⁻¹.", "The lowest optical vibration's kinetic energy is 96% Ga, and the highest one's 94% O.", "The structure's symmetry forbids piezoelectricity."]}, "run_times": {"this_property": ["r²SCAN DFPT Γ-point phonons, permittivity and Born charges with their ground state (10 atoms, 81 k-points, further k-points of its own for the field's response): 43 s on 4 vCPUs (AMD EPYC 9R45)."]}}